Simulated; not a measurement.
{"formula": "Mn3AlC2", "space_group": "P6_3/mmc", "property": "relaxed structure and formation energy", "method": {"name": "r²SCAN", "program": "dft", "known_error": "On magnetic metals in our tests, it missed measured formation enthalpies by 0.08 eV per atom and volumes by 2% on average. Its competing phases and elements may have used any of our builds. Put on one zero, their energies agreed within 0.13 meV per atom in nine of ten, but about one magnetic run in fifty ended in another state."}, "notes": ["A learned potential took the relaxation's first steps, and DFT finished it. No distortion of lower symmetry was looked for, except any that an order of spins or orbitals brings, so the crystal may be unstable against one.", "The hull is built from a list of measured and predicted phases of these elements, in the same method. Most of those were relaxed by a learned potential and then loosely by DFT, which in a few left the potential's cell as it was.", "In our tests the cohesive energies of 22 transition metals missed by 0.4 eV per atom on average, and a compound carries its elements' errors in proportion.", "The states at the Fermi level are averaged over about 0.1 eV.", "A label such as Mn1 counts that element's sites, in the structure's order.", "Our list of phases has no other structure of this formula, so none was compared.", "r²SCAN can give a metal moments that are too large, or that the real one lacks, and can choose the wrong order."], "caution": "Some of these results are doubtful; see the notes after them.", "structure": {"cell": {"a": 2.909, "c": 17.196}, "sites": [["Mn", "2a", 0, 0, 0], ["Mn", "4f", "1/3", "2/3", 0.1267], ["Al", "2b", 0, 0, 0.25], ["C", "4f", "1/3", "2/3", 0.5719]], "relaxed_in": "r²SCAN", "before_relaxation": {"source": "a calculated one from the Open Quantum Materials Database", "space_group": "P6_3/mmc", "cell": {"a": 2.861, "c": 17.232}, "sites": [["Mn", "2a", 0, 0, 0], ["Mn", "4f", "1/3", "2/3", 0.1297], ["Al", "2b", 0, 0, 0.25], ["C", "4f", "1/3", "2/3", 0.5714]]}}, "values": {"formation_energy_eV_per_atom": -0.105, "energy_above_hull_meV_per_atom": 50, "cohesive_energy_eV_per_atom": 4.86, "band_gap_eV": 0.0, "states_at_fermi_level_per_eV_per_atom": 0.18, "unenhanced_sommerfeld_coefficient_mJ_per_K2_per_mol_of_atoms": 0.42, "density_g_per_cm3": 5.69, "volume_Å3_per_atom": 10.5, "magnetic_order": "antiferromagnetic", "kind_of_order_is_decided_in_this_method": true, "net_moment_μB_per_formula_unit": 0.0, "dimensions_of_bonding": 3, "is_polar": false, "nearest_neighbours_Å": {"Mn–C": 1.93, "Mn–Al": 2.7}, "neighbours": {"Mn1": "6 C at 2.09 Å and 12 Mn (6 at 2.75 and 6 at 2.91 Å) [MnC₆ octahedron]", "Mn2": "3 C at 1.93 Å, 3 Al at 2.70 Å and 9 Mn (3 at 2.75 and 6 at 2.91 Å)", "Al": "6 Mn at 2.70 Å and 6 Al at 2.91 Å [anticuboctahedron]", "C": "6 Mn (3 at 1.93 and 3 at 2.09 Å) [CMn₆ octahedron, angles 87 to 98°]"}, "lowest_mixture_of_other_formulas": [{"formula": "Mn2AlC", "space_group": "P6_3/mmc", "share_of_atoms": 0.667, "formation_energy_eV_per_atom": -0.203, "structure_is_by_analogy": true}, {"formula": "Mn2C", "space_group": "Pnnm", "share_of_atoms": 0.25, "formation_energy_eV_per_atom": -0.077, "structure_is_by_analogy": true}, {"formula": "C", "share_of_atoms": 0.083}], "energy_above_that_mixture_meV_per_atom": 50}, "notes_on_the_results": {"notes": ["Through its 6 C, Mn1 shares edges with 12 Mn, and corners with 6 Mn (Mn–C–Mn 173°). Through its 3 C, Mn2 shares edges with 3 Mn, and corners with 9 Mn (Mn–C–Mn 98 to 173°). That count leaves out Al.", "The formation energy is relative to antiferromagnetic δ-Mn (lower in r²SCAN than its usual form), fcc Al and graphite.", "Against the structure on which the magnetic orders were first compared, the lowest one's relaxation strains the crystal by up to 1.1% and shifts atoms by up to 0.05 Å.", "Its electrons could fill whole bands, but these overlap the next by at least 1.06 eV."]}, "run_times": {"relaxation_and_ground_state": ["The learned potential PET-OMat, first guess at the structure, which DFT may not use (12 atoms): 15 s on 4 vCPUs (Intel Xeon).", "r²SCAN single point, 18 runs (12 atoms): from 9 s to 29 s (both of those: 288 k-points, spin-polarised, light settings) on 4 vCPUs (Intel Xeon), summing to 4.9 min.", "r²SCAN single point, 9 runs (spin-polarised): from 7 s (12 atoms, 867 k-points) to 24 s (24 atoms, 144 k-points, light settings) on 16 vCPUs, summing to 2.2 min.", "r²SCAN relaxation, 7 runs (spin-polarised): from 10 s (12 atoms, 867 k-points, 4 steps) to 43 s (24 atoms, 168 k-points, 6 steps) on 16 vCPUs, summing to 2.2 min.", "r²SCAN single point with band energies (12 atoms, 867 k-points, bands at 230 k-points, spin-polarised): 22 s on 16 vCPUs (Intel Xeon).", "Together these used 96 vCPU-minutes."]}}